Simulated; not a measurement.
{"formula": "SrGa2Se4", "space_group": "Cccm", "property": "Seebeck coefficient against doping and temperature", "of": {"carriers": "electrons"}, "method": {"name": "Boltzmann equation at a constant relaxation time, on r²SCAN's bands with spin–orbit coupling and without rVV10", "program": "The DFT code and BoltzTraP2 26.3.1", "known_error": "In our only tests with gaps over 1 eV in r²SCAN, on three oxides and TiCoSb, whose gaps reach 2.2 eV, it fell short of all 14 measured coefficients, typically by a third. Our checks add no k-points between the lines that a note describes, so a value can occasionally be off by several times what they show, above all where many bands cross near an edge, as in a supercell."}, "notes": ["Each mass is that of one parabolic band with as many electrons and the same conductivity or Seebeck coefficient.", "The values without an axis are for grains of all orientations side by side.", "While one sign of carrier conducts, the coefficient depends on how the relaxation time changes with energy, and not on its length. The second set of values has scattering in proportion to the density of states, which in doped crystals missed measurements by more, nearly always falling short, and sometimes had the wrong sign.", "Doping only moves the Fermi level in the static crystal's bands, which is crude at 10²¹ per cm³. Phonon drag and polarons are left out, and whether the crystal can be so doped or so heated isn't calculated.", "The remaining notes are on the crystal's structure and ground state.", "The gap in r²SCAN+rVV10 is typically 20 to 30% too narrow, by our tests."], "caution": "Some of these results are doubtful; see the notes after them.", "structure": {"cell": {"a": 6.26, "b": 10.871, "c": 10.921}, "sites": [["Sr", "4a", 0, 0, 0.25], ["Ga", "8l", 0.0013, 0.2605, 0], ["Se", "8k", 0.25, 0.25, 0.1693], ["Se", "8l", 0.2352, 0.9189, 0]], "relaxed_in": "r²SCAN+rVV10", "starting_structure": "a calculated one from the Materials Project"}, "values": {"net_doping_per_cm3": [1e+18, 1e+19, 1e+20, 1e+21], "seebeck_coefficient_microvolt_per_K": {"300 K": [-363, -177, -55, null], "600 K": [-459, -266, -115, null], "900 K": [-530, -336, -170, -76]}, "seebeck_coefficient_with_scattering_by_density_of_states_microvolt_per_K": {"300 K": [-316, -136, -24, null], "600 K": [-402, -210, -50, null], "900 K": [-453, -258, -82, 25]}, "seebeck_coefficient_by_axis_microvolt_per_K": {"a": {"300 K": [-363, -177, -57, null], "600 K": [-463, -270, -124, null], "900 K": [-539, -345, -181, -77]}, "b": {"300 K": [-363, -177, -52, null], "600 K": [-456, -263, -107, null], "900 K": [-521, -326, -157, -70]}, "c": {"300 K": [-364, -177, -54, null], "600 K": [-458, -265, -111, null], "900 K": [-527, -332, -166, -81]}}, "conductivity_over_relaxation_time_1e18_per_ohm_m_s": {"300 K": [0.076, 0.75, 6.7, null], "600 K": [0.072, 0.71, 6.6, null], "900 K": [0.066, 0.66, 6.1, 37]}, "conductivity_over_relaxation_time_by_axis_1e18_per_ohm_m_s": {"a": {"300 K": [0.088, 0.86, 7.9, null], "600 K": [0.084, 0.83, 7.9, null], "900 K": [0.08, 0.79, 7.6, 52]}, "b": {"300 K": [0.066, 0.65, 5.8, null], "600 K": [0.062, 0.62, 5.5, null], "900 K": [0.056, 0.55, 4.9, 25]}, "c": {"300 K": [0.073, 0.72, 6.5, null], "600 K": [0.069, 0.69, 6.2, null], "900 K": [0.063, 0.63, 5.7, 35]}}, "fermi_level_above_the_conduction_band_bottom_eV": {"300 K": [-0.04, 0.03, 0.2, null], "600 K": [-0.14, -0.02, 0.18, null], "900 K": [-0.27, -0.09, 0.14, 0.48]}, "conductivity_mass_in_electron_masses": {"300 K": [0.37, 0.38, 0.42, null], "600 K": [0.39, 0.4, 0.43, null], "900 K": [0.42, 0.43, 0.46, 0.76]}, "seebeck_mass_in_electron_masses": {"300 K": [0.36, 0.36, 0.4, null], "600 K": [0.38, 0.39, 0.46, null], "900 K": [0.44, 0.45, 0.53, 0.88]}, "highest_power_factor_over_relaxation_time_1e10_W_per_m_K2_s": {"300 K": 3.9, "600 K": 13, "900 K": 24}, "doping_at_that_power_factor_per_cm3": {"300 K": 3e+20, "600 K": 4e+20, "900 K": 5e+20}, "seebeck_coefficient_at_that_power_factor_microvolt_per_K": {"300 K": -44, "600 K": -76, "900 K": -102}, "with_a_coefficient_of_at_least_100_microvolt_per_K": {"highest_power_factor_over_relaxation_time_1e10_W_per_m_K2_s": {"300 K": 2.5, "600 K": 10}, "doping_at_that_power_factor_per_cm3": {"300 K": 2e+19, "600 K": 2e+20}, "seebeck_coefficient_at_that_power_factor_microvolt_per_K": {"300 K": -132, "600 K": -100}}, "gap_of_these_bands_eV": 2.17}, "ground_state": {"method": "r²SCAN+rVV10", "program": "dft", "energy_above_hull_meV_per_atom": 5, "magnetic_order": "none"}, "notes_on_the_results": {"notes": ["The bands have a gap of 2.17 eV, against a gap of 2.21 eV without spin–orbit coupling.", "Within 0.3 eV of their bottom, the conduction bands have minima at the zone-boundary point k = (0, 1, 0) (one valley) and at a point near k = (0.54, 0.01, 0) (2 valleys, 0.28 eV higher). Here k is in the reciprocal axes of the conventional cell. Valleys with a barrier of under 15 meV between them count as one. Where two bands cross, the interpolation can make the crossing look like a valley.", "The sums count the calculated bands' states within 1.2 eV of the band edges, with BoltzTraP2's limit on the Fermi function's argument (fd._FD_XMAX) set to 60. For the second set, our script finds the mean squared velocity at each energy in bins of 0.005 meV, on up to eight randomly shifted k-meshes.", "BoltzTraP2 interpolated the bands from 456 k-points that symmetry leaves distinct, and misses further points near the edges by about 1 meV. The crystal's lattice planes lie up to 10.9 Å apart, so each k-point near a band edge was put on a line of 12 across the zone, at right angles to those planes. As a check, the sums were repeated with lines of half as many, and with a Fourier series that is smoother from one line to the next, each time with other random shifts. That changes the given tables of Seebeck coefficients and conductivities by 5% or less, with a coefficient's size taken as at least 86 μV/K and at most 500.", "A null Seebeck coefficient at one doping is where the Fermi level would lie over 0.5 eV beyond the gap, which wasn't calculated.", "The highest power factor is sought among the dopings of 10¹⁷ to 10²¹ per cm³ that give the coefficient the carriers' own sign, and leave the Fermi level within 0.5 eV of the gap. At 300 and 600 K its coefficient is under 100 μV/K in size, so the carriers' own conduction of heat would leave a poor thermoelectric.", "The remaining notes are on the crystal's structure and ground state.", "The crystal lies 5 meV per atom above another structure of this formula, one from OQMD in space group Fddd."]}, "run_times": {"this_property": ["r²SCAN single point, 2 runs (14 atoms): 13 s (32 k-points) and 24 s (108 k-points) on 4 vCPUs (AMD EPYC).", "r²SCAN single point with band energies (14 atoms, 32 k-points, bands at 57 k-points): 21 s on 16 vCPUs (AMD EPYC).", "r²SCAN single point with band energies (14 atoms, 32 k-points, bands at 15 k-points): 18 s on 4 vCPUs (AMD EPYC).", "r²SCAN+SOC single point with band energies, 5 runs (14 atoms, 32 k-points): from 31 s (bands at 26 k-points) to 3.0 min (bands at 124 k-points) on 16 vCPUs, summing to 7.8 min.", "BoltzTraP2, band interpolation and Boltzmann transport, 3 runs (14 atoms, 13 bands): from 15 s (374 irreducible k-points) to 17 s (456 irreducible k-points) on 4 vCPUs (Intel Xeon), summing to 48 s.", "BoltzTraP2, band interpolation and search for valleys (14 atoms, 13 bands, 214 irreducible k-points): 3 s on 4 vCPUs (AMD EPYC).", "Together these used 2.3 vCPU-hours."]}}